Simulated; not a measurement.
{"formula": "KTl(BH4)2", "space_group": "R-3m", "property": "electric field gradients and quadrupole couplings", "method": {"name": "r²SCAN", "program": "dft", "known_error": "In our tests on 74 crystals, 83 quadrupole couplings of various elements lay typically 10% from the measured ones, and within 25% four times in five, though small ones can be far off."}, "notes": ["The gradients are for atoms at rest. Vzz is the tensor's principal value of largest size. A coupling is the size of eQVzz/h, for the isotope's tabulated quadrupole moment Q (Stone, IAEA, INDC(NDS)-0833, 2021). A site's number counts its element's sites in the structure's order.", "Spin–orbit coupling is left out, which can move the gradients at and beside Tl. In our tests it moved some heavy elements' by next to nothing, and Bi's in Bi₂Se₃ by over half.", "We haven't compared a gradient at Tl with measurement, so the known error doesn't cover it.", "Our tests had no ²H.", "The remaining notes are on the crystal's structure and ground state.", "The gap in r²SCAN is typically 20 to 30% too narrow, by our tests.", "With spin–orbit coupling a gap in r²SCAN is usually too narrow, so it needn't be nearer the real one than the gap without."], "values": {"sites": {"K": {"Vzz_1e21_V_per_m2": -0.134, "asymmetry": 0.0, "isotope": "39K", "quadrupole_coupling_size_MHz": 0.195, "highest_NQR_line_MHz": 0.098}, "Tl": {"Vzz_1e21_V_per_m2": 2.03, "asymmetry": 0.0}, "B": {"Vzz_1e21_V_per_m2": -0.033, "asymmetry": 0.0, "Vzz_axis": "along c (towards a neighbouring H)", "isotope": "11B", "quadrupole_coupling_size_MHz": 0.032, "highest_NQR_line_MHz": 0.016}, "H1": {"Vzz_1e21_V_per_m2": 1.78, "asymmetry": 0.0, "isotope": "2H", "quadrupole_coupling_size_MHz": 0.123, "highest_NQR_line_MHz": 0.092}, "H2": {"Vzz_1e21_V_per_m2": 1.78, "asymmetry": 0.02, "isotope": "2H", "quadrupole_coupling_size_MHz": 0.123, "highest_NQR_line_MHz": 0.093}}}, "structure": {"cell": {"a": 4.803, "c": 22.448}, "sites": [["K", "3a", 0, 0, 0], ["Tl", "3b", 0, 0, 0.5], ["B", "6c", 0, 0, 0.2541], ["H", "6c", 0, 0, 0.3087], ["H", "18h", 0.1386, 0.8614, 0.7645]], "relaxed_in": "r²SCAN", "starting_structure": "a calculated one, made by putting other elements into a structure from the Materials Project or the Crystallography Open Database and relaxing it with the learned potential PET-OMat"}, "ground_state": {"method": "r²SCAN", "program": "dft", "energy_above_hull_meV_per_atom": 3, "magnetic_order": "none"}, "notes_on_the_results": {"notes": ["By Löwdin's projections, B's p orbital along the axis of Vzz holds 0.94 electrons, and the two across it 0.93 each on average. These counts move charge from anions to cations, so they compare only between sites with like neighbours, and to about 0.03 electron. In our tests an imbalance of under 0.2 electron followed the gradient poorly."]}, "run_times": {"this_property": ["r²SCAN single point with electric field gradients (12 atoms, 256 k-points): 10 s on 4 vCPUs (Intel Xeon).", "r²SCAN single point (12 atoms, 256 k-points): 6 s on 4 vCPUs (Intel Xeon).", "Together these used 64 vCPU-seconds."]}}